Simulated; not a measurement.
{"formula": "FeCu4ZnAl2", "space_group": "P4/mmm", "property": "magnetic ground state among collinear orders", "method": {"name": "r²SCAN", "program": "dft", "known_error": "On metals of V to Ni other than oxides and halides in our tests, it told rightly whether a magnet has a net moment or is an antiferromagnet in 82 of 96, made strong magnets' net moments 14% too large on average, and gave moments to 13 of 22 that have no magnetic order. Its competing phases and elements may have used any of our builds. Put on one zero, their energies agreed within 0.13 meV per atom in nine of ten, but about one magnetic run in fifty ended in another state."}, "notes": ["The moments are spins alone, and a site's is that within a sphere whose radius is about 0.4 of its atom's shortest bond.", "The polarisation is averaged over about 0.1 eV.", "Moments that are too large can reverse the polarisation's sign, as they do in iron.", "r²SCAN puts the magnetic metals Cr, Fe and Co too low in energy beside many of their compounds, so one that has been made can seem unstable, most of all where that element is among its competing phases.", "In our tests r²SCAN made most magnetic metals' net moments too large, a few by over half. A weak moment can be several times too large, and even a large one may not be real."], "caution": "Some of these results are doubtful; see the notes after them.", "structure": {"cell": {"a": 4.023, "c": 6.179}, "sites": [["Fe", "1a", 0, 0, 0], ["Cu", "4i", 0, 0.5, 0.2492], ["Zn", "1d", 0.5, 0.5, 0.5], ["Al", "1b", 0, 0, 0.5], ["Al", "1c", 0.5, 0.5, 0]], "relaxed_in": "r²SCAN", "starting_structure": "a calculated one from the Open Quantum Materials Database"}, "values": {"magnetic_order": "ferromagnetic", "kind_of_order_is_decided_in_this_method": true, "net_moment_μB_per_formula_unit": 2.82, "magnetisation_T": 0.33, "site_moments_μB": {"Fe": 2.86}, "spin_polarisation_at_fermi_level_percent": 4, "list_of_orders": [{"order": "parallel spins", "energy_meV_per_magnetic_atom": 0}, {"order": "spins opposed in none of the Fe–Fe pairs at 4.00 Å and half at 6.25 Å", "energy_meV_per_magnetic_atom": 38}, {"order": "spins opposed in all of the Fe–Fe pairs at 4.00 Å and none at 6.25 Å", "energy_meV_per_magnetic_atom": 67}, {"order": "spins opposed in none of the Fe–Fe pairs at 4.00 Å and all at 6.25 Å", "energy_meV_per_magnetic_atom": 82}]}, "ground_state": {"method": "r²SCAN", "program": "dft", "energy_above_hull_meV_per_atom": 75}, "notes_on_the_results": {"notes": ["By their coarse meshes of k-points, the list's energies can be several meV off.", "This is the lowest state found from eight collinear starts. The list's distances and energies, per Fe, are from rougher runs with fewer k-points, on the structure relaxed from parallel spins. With the two compared states relaxed and with the full k-points, the best other state of short period (spins opposed in all of the pairs at 4.00 Å and none at 6.25 Å) lies 50 meV per Fe higher. An order that turns over less often, as with two layers up and two down, or unevenly, as with one spin in four, lies closer to parallel spins, at +38 meV per Fe in the rougher runs, but isn't counted as the best other state. The list leaves out further states, from +100 up.", "The best other state, which lay at +67 meV per Fe in the rougher runs, has relaxed into a structure that differs from the ground state's by a strain of up to 3.5%. A start with parallel spins that is relaxed from there reaches no clearly lower form."]}}